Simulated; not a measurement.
{"formula": "Sc3HfIr2", "space_group": "Pmc2_1", "property": "optical response and colour of a metal", "method": {"name": "r²SCAN", "program": "dft", "known_error": "In our tests on 21 metals, its reflectance near 633 nm missed the measured one by 4 percentage points in the median, but by 19 to 28 in copper, TiN and AuAl₂, and in an earlier test by 38 in VN."}, "notes": ["The spectrum is that of independent particles, without local fields or spin–orbit coupling. The free electrons' damping isn't calculated, but taken as 0.1 eV. The transitions between bands are smeared by 0.1 eV, and their lifetimes, which would smooth peaks and dips, are left out.", "A reflectance is a flat surface's at normal incidence, and the colour is that of its mirror reflection in daylight. They and ε are means over polarisations. The film is free-standing and has that mean ε, and the sunlight is AM1.5G. The sphere is far smaller than the wavelength, and a value for a range is a mean over photon energy.", "The lowest plasmon is taken as the first energy at which ε₁ rises through zero with an ε₂ under 2, or under 5 if that zero is sharp. The strongest peak of energy loss can lie far higher. Over 8 eV ε₁ often grazes zero, so the plasmon can be many eV wide, and another zero could have counted. Its energy hasn't been tested against measurement."], "structure": {"cell": {"a": 4.368, "b": 8.248, "c": 6.596}, "sites": [["Sc", "2a", 0, 0.0869, 0], ["Sc", "2a", 0, 0.3248, 0.3668], ["Sc", "2b", 0.5, 0.1727, 0.6565], ["Hf", "2b", 0.5, 0.4194, 0.0199], ["Ir", "2a", 0, 0.3544, 0.7746], ["Ir", "2b", 0.5, 0.1581, 0.247]], "relaxed_in": "r²SCAN", "starting_structure": "a calculated one from the Alexandria database"}, "values": {"unscreened_plasma_energy_of_free_electrons_eV": 2.11, "least_unscreened_plasma_energy_over_polarisations_eV": 1.72, "polarisation_of_plasmon_and_onset": "along a", "lowest_plasmon_eV": 13.45, "interband_onset_eV": null, "reflectance_percent": {"450 nm": 45, "550 nm": 47, "633 nm": 50, "650 nm": 50}, "permittivity_at_633_nm": {"ε1": 3.5, "ε2": 19}, "interband_ε2": {"0.5 eV": 71, "0.75 eV": 44, "1 eV": 28, "1.25 eV": 19, "1.5 eV": 19, "2 eV": 19, "3 eV": 14, "5 eV": 12}, "colour_CIELAB": {"L*": 74, "a*": 3, "b*": 2, "C*": 4}, "sunlight_absorbed_by_an_opaque_piece_percent": 48, "daylight_through_a_10_nm_film_percent": 27, "width_of_hyperbolic_range_eV": 0.0, "absorption_of_a_small_sphere_in_water_um2_per_um3": {"400 to 700 nm": 14, "700 to 1350 nm": 6.0}, "mean_interband_ε2_from_800_to_2500_nm": 33}, "ground_state": {"method": "r²SCAN", "program": "dft", "energy_above_hull_meV_per_atom": 51, "magnetic_order": "none"}, "notes_on_the_results": {"notes": ["The free electrons' plasma energy is 2.11 eV (2.5 along a, 2.1 along b and 1.7 along c). The plasmon is given for light polarised along a, where the crystal conducts best. That polarisation's ε₁ first rises through zero at 1.28 eV, but with an ε₂ of 20 that is too damped to count as a plasmon. The lowest zero that is sharp, or has little loss, is the plasmon at 13.45 eV.", "For light polarised along a, the ε₂ of the transitions between bands is already over 1 at 0.3 eV, the lowest energy that is looked at, so no onset is given. A clear window, in which it stays under 1 just above the plasmon, is looked for only where the plasmon lies under 5 eV.", "At 633 nm, depending on the polarisation, it reflects 49% along a, 47% along b and 54% along c, a contrast of 7 points.", "The absorption of a small sphere of it in water has no strong, clear peak between 0.5 and 5 eV, but rises to 46 μm² per μm³ by 5 eV. The sphere's plasmon needs ε₁ near −3.5 and a small ε₂.", "From 0.3 eV, the lowest energy that is looked at, to 0.60 eV, ε₁ is negative for one polarisation and positive for another, and that is the widest of several such stretches. But to count as hyperbolic it has to be larger in size than ε₂ in both, and no such range is 0.05 eV wide. Within that stretch it comes nearest at 0.35 eV, where ε is −21 + 115i along a, −51 + 126i along b and 20 + 104i along c."]}, "run_times": {"this_property": ["r²SCAN single point with independent-particle optics (12 atoms, 240 k-points, 120-point k-mesh for the optics, 223 bands, k·p interpolation between the k-points): 3.8 min on 4 vCPUs (Intel Xeon)."]}}